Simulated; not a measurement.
{"material": "amorphous SiO₂/largely crystalline HfO₂ with an oxide layer of 75% W and 25% Yb", "family": "dipole layers between amorphous silica and largely crystalline hafnia", "design": {"dopant": "W", "codopant": "Yb", "share": 25}, "added_cations_1e14_per_cm2": {"W": 5.44, "Yb": 1.81}, "method": "Learned potentials made this structure. NEP89 quenched the two films, and PET-MAD relaxed them, and then, with every mass set to 25 u, melted the middle of the stack at 5000 K, held it at 3200 K for 4.5 ps, cooled it to 1400 K in 9 ps and then to 100 K, and relaxed it. r²SCAN in VASP at 420 eV (PAW, Γ point, dipole correction) then relaxed it for up to 12 steps, towards 0.12 eV/Å. Atoms tagged 0 stayed where the potentials put them, and those tagged 2 moved as one body. A threshold shift is the vacuum step of a blank, which is the same stack with a layer of HfO₂, less this stack's. The learned potential is poor for open 4f shells, so it melted Lu in place of Yb, and only the DFT relaxation tells the two apart. There Yb is trivalent, with its 4f electrons held in the core, so their levels are left out of the gap. Our DFT code has no PAW file of Eu, Gd or Yb with 4f in the core, so VASP calculated these cells. The undoped ones are our DFT code's.", "check_against_measurements": "This method missed its check: for six elements, differences between mean shifts were 0.32 V off, where 0.25 was allowed and predicting no change gives 0.44. That supports a large change's direction, and not its size. The other quantities are unchecked. No measured shift was compared for W. No measured shift was compared for Yb.", "limits": "There is no silicon channel, gate metal or fixed charge, and the layer was put at the interface by hand. The potentials have no explicit long-range electrostatics. PET-MAD's energies favour large dipoles more than r²SCAN's do, so it probably exaggerates differences between layers. The slab's free faces can set its gap. The melt's height is fixed by an assumed volume for each oxide, which the added thickness mostly repeats.", "note": "This is one small glass. Its step scatters from glass to glass by 0.6 to 1.2 V, depending on the layer, so only the mean of many is a prediction. A state's shares are of its weight inside VASP's PAW spheres, and another division would give other shares.", "zero_of_the_shifts": "The blank only adds HfO₂ to HfO₂, which should shift nothing, yet its vacuum step lies 0.26 ± 0.05 V from that of the stack with no layer, for an unknown cause. So the zero of these shifts is unsure by about that much, and those from the blank were mostly more negative than the measured ones. This layer's mean shift is negative from the blank and positive from the stack with no layer, so the calculation doesn't show which way it moves a threshold.", "threshold_shift_of_all_cells_V": {"mean": -0.183, "standard_error": 0.09, "cells": 126, "mean_from_the_stack_with_no_layer": 0.083}, "r2SCAN": {"vacuum_step_hafnia_less_silica_eV": -2.035, "slab_gap_eV": 1.683, "highest_filled_state_shares": {"Si": 0.01, "O": 0.93, "Hf": 0.0, "Yb": 0.05, "W": 0.01}, "lowest_empty_state_shares": {"Si": 0.0, "O": 0.26, "Hf": 0.03, "Yb": 0.0, "W": 0.71}, "threshold_shift_V": 0.17, "largest_force_left_eV_per_angstrom": 0.135, "dopants": {"W": {"effective_coordination_number": 4.37, "oxygen_bond_angstrom": 1.832, "share_of_its_oxygens_on_Si": 0.16, "share_of_its_oxygens_on_Hf": 0.52}, "Yb": {"effective_coordination_number": 4.2, "oxygen_bond_angstrom": 2.179, "share_of_its_oxygens_on_Si": 0.8, "share_of_its_oxygens_on_Hf": 0.0}}, "Si_O_Si_bridges": 43, "oxygens_on_one_Si": 10, "O_O_bonds": 0}, "structure_from_the_learned_potentials": {"cell_angstrom": [10.5, 10.5, 30.0], "elements": "Si O O O O Si O Si O O O O O O O O Si O O O O Si Si O Si Si Si Si O O O O O O O O O Si O O O Si Si O O O Si O Si Si Si Si O O Si O O O O O O O Si Si O O Si Si O Si O O O O O O O Hf O O O O O O Hf Hf Hf Hf Hf Hf Hf O O Hf Hf Hf Hf Hf Hf Hf Hf Hf Hf O O O O O Hf O O O Hf O O Hf O O O O O O O O O O O O O Hf O O Hf O O O O O Hf O O O O O O O O Yb O W O O O O O O O W O O O W W O O Yb O O O W O O W", "tags": "00000110011001011111111110001000100000011011111001110100100101001111111022111212111212111222212111111221221221112122111222122212221122221112211211111111111111111111111111111", "positions_angstrom": [[9.438, 1.567, 7.17], [3.667, 6.087, 7.329], [10.252, 8.343, 5.549], [7.912, 2.169, 7.322], [0.241, 3.894, 8.451], [0.724, 9.007, 11.248], [5.561, 1.803, 13.613], [0.986, 3.529, 7.077], [6.335, 0.138, 7.084], [5.462, 0.508, 18.143], [4.563, 10.413, 10.331], [3.45, 8.221, 8.852], [4.907, 9.695, 5.192], [1.255, 2.098, 10.778], [9.073, 8.654, 8.048], [1.83, 3.333, 13.118], [2.964, 4.478, 13.717], [6.974, 0.786, 11.307], [0.434, 5.124, 10.845], [9.548, 0.369, 18.396], [2.386, 8.935, 11.289], [6.222, 7.125, 10.559], [5.397, 3.053, 12.527], [2.326, 5.79, 13.141], [9.983, 4.866, 9.599], [6.342, 1.71, 7.439], [2.511, 9.424, 8.262], [1.383, 8.343, 5.752], [0.162, 8.828, 12.765], [2.467, 2.821, 7.2], [5.47, 8.047, 7.132], [5.261, 2.635, 6.623], [7.002, 3.461, 12.39], [9.355, 0.16, 6.389], [1.267, 4.969, 6.403], [10.402, 2.577, 6.314], [9.43, 6.233, 8.789], [3.481, 10.419, 5.604], [10.253, 1.352, 8.563], [1.871, 10.492, 9.242], [5.464, 6.562, 9.237], [2.72, 5.62, 6.082], [4.622, 0.506, 14.03], [8.536, 4.289, 10.276], [5.946, 1.76, 8.993], [5.125, 8.093, 11.323], [0.899, 2.215, 12.382], [7.583, 8.795, 5.804], [6.082, 9.27, 6.269], [5.646, 1.146, 10.442], [4.013, 9.3, 11.397], [9.122, 7.694, 9.351], [2.229, 6.995, 5.319], [10.467, 10.421, 10.841], [9.071, 9.065, 6.46], [2.196, 9.582, 5.034], [1.151, 0.786, 13.134], [1.453, 8.596, 7.358], [3.56, 4.339, 5.416], [7.675, 7.81, 10.153], [3.37, 10.364, 7.244], [10.451, 7.987, 10.276], [4.518, 7.212, 8.141], [3.714, 2.834, 6.103], [9.379, 0.07, 14.406], [9.834, 2.585, 12.577], [0.326, 10.068, 13.795], [7.8, 4.812, 11.658], [3.335, 0.976, 14.968], [0.683, 0.935, 9.799], [4.851, 2.39, 11.18], [3.457, 1.497, 5.173], [0.336, 9.811, 22.94], [3.84, 2.037, 23.148], [3.976, 6.373, 18.657], [0.541, 0.82, 16.234], [7.461, 3.698, 19.172], [7.339, 0.565, 24.529], [5.829, 3.358, 21.158], [7.335, 9.811, 22.941], [1.767, 0.504, 20.299], [7.586, 0.244, 16.516], [3.82, 8.76, 19.313], [5.587, 6.972, 24.959], [7.204, 4.845, 20.914], [3.838, 0.563, 24.527], [8.961, 2.142, 19.574], [7.544, 9.899, 20.856], [2.205, 7.46, 19.092], [2.087, 8.402, 23.424], [9.088, 3.155, 23.444], [9.086, 4.529, 24.913], [2.088, 1.715, 24.964], [9.045, 7.177, 19.159], [5.588, 8.402, 23.424], [0.294, 9.707, 20.816], [2.332, 2.388, 19.614], [5.597, 2.386, 19.347], [5.573, 7.524, 19.374], [3.345, 4.912, 17.242], [3.645, 10.007, 20.85], [7.336, 5.822, 24.539], [3.837, 5.822, 24.538], [2.605, 1.228, 17.767], [9.086, 6.971, 24.959], [5.586, 9.776, 24.891], [5.591, 9.114, 21.106], [2.085, 4.529, 24.913], [5.588, 3.154, 23.445], [1.469, 5.924, 20.068], [1.451, 3.904, 17.483], [9.332, 0.611, 20.923], [0.337, 5.821, 24.537], [3.836, 3.496, 18.684], [3.835, 4.562, 22.959], [0.338, 0.565, 24.527], [6.116, 2.917, 17.357], [0.242, 8.295, 19.29], [5.747, 10.201, 14.883], [0.336, 4.563, 22.958], [5.587, 4.53, 24.912], [7.338, 4.564, 22.958], [2.085, 8.614, 21.251], [0.338, 2.04, 23.149], [9.09, 9.774, 24.892], [2.086, 6.971, 24.958], [2.031, 3.374, 21.325], [3.837, 7.285, 23.142], [0.336, 7.285, 23.14], [9.088, 8.401, 23.424], [6.068, 8.311, 17.307], [8.989, 3.382, 21.294], [2.089, 3.154, 23.444], [9.088, 1.714, 24.966], [7.337, 7.285, 23.141], [7.339, 2.039, 23.15], [0.327, 2.982, 19.566], [8.058, 4.675, 16.166], [0.343, 4.552, 20.895], [5.59, 1.714, 24.966], [2.088, 9.776, 24.892], [9.1, 5.855, 20.601], [9.089, 8.567, 21.316], [3.832, 9.81, 22.939], [4.121, 10.071, 12.841], [3.099, 4.372, 15.338], [9.803, 5.742, 17.838], [8.079, 1.493, 12.889], [7.131, 1.132, 19.894], [5.773, 9.946, 16.773], [5.334, 5.315, 16.655], [9.54, 8.752, 16.73], [0.494, 6.84, 14.756], [1.773, 9.056, 17.243], [6.513, 5.776, 11.385], [1.873, 6.511, 17.232], [3.256, 7.374, 15.08], [9.38, 10.463, 16.656], [4.094, 1.38, 20.286], [9.335, 2.762, 17.439], [7.507, 8.528, 19.356], [2.339, 0.181, 16.402], [6.807, 4.604, 17.362], [10.482, 4.251, 15.176], [5.943, 6.349, 20.883], [0.279, 5.225, 12.951], [4.439, 4.163, 13.098], [8.726, 5.478, 12.732], [7.128, 6.107, 18.552], [10.258, 4.214, 16.9], [3.964, 9.702, 16.549], [1.426, 9.444, 14.87], [1.704, 7.65, 15.704]]}, "structure_after_r2SCAN": {"cell_angstrom": [10.5, 10.5, 30.0], "elements": "Si O O O O Si O Si O O O O O O O O Si O O O O Si Si O Si Si Si Si O O O O O O O O O Si O O O Si Si O O O Si O Si Si Si Si O O Si O O O O O O O Si Si O O Si Si O Si O O O O O O O Hf O O O O O O Hf Hf Hf Hf Hf Hf Hf O O Hf Hf Hf Hf Hf Hf Hf Hf Hf Hf O O O O O Hf O O O Hf O O Hf O O O O O O O O O O O O O Hf O O Hf O O O O O Hf O O O O O O O O Yb O W O O O O O O O W O O O W W O O Yb O O O W O O W", "tags": "00000110011001011111111110001000100000011011111001110100100101001111111022111212111212111222212111111221221221112122111222122212221122221112211211111111111111111111111111111", "positions_angstrom": [[9.438, 1.567, 7.17], [3.667, 6.087, 7.329], [10.252, 8.343, 5.549], [7.912, 2.169, 7.322], [0.241, 3.894, 8.451], [0.763, 9.014, 11.216], [5.748, 1.692, 13.613], [0.986, 3.529, 7.077], [6.335, 0.138, 7.084], [5.738, 0.347, 18.136], [4.625, 10.364, 10.312], [3.45, 8.221, 8.852], [4.907, 9.695, 5.192], [1.337, 2.084, 10.744], [9.073, 8.654, 8.048], [2.033, 3.248, 13.089], [3.118, 4.417, 13.704], [7.058, 0.757, 11.233], [0.477, 5.148, 10.822], [9.689, 0.283, 18.329], [2.424, 8.929, 11.276], [6.247, 7.079, 10.562], [5.542, 2.967, 12.56], [2.463, 5.705, 13.094], [10.011, 4.875, 9.584], [6.342, 1.71, 7.439], [2.511, 9.424, 8.262], [1.383, 8.343, 5.752], [0.257, 8.799, 12.749], [2.467, 2.821, 7.2], [5.47, 8.047, 7.132], [5.261, 2.635, 6.623], [7.139, 3.39, 12.38], [9.355, 0.16, 6.389], [1.267, 4.969, 6.403], [10.402, 2.577, 6.314], [9.43, 6.233, 8.789], [3.481, 10.419, 5.604], [10.253, 1.352, 8.563], [1.85, 10.457, 9.258], [5.474, 6.557, 9.236], [2.72, 5.62, 6.082], [4.794, 0.399, 14.007], [8.595, 4.265, 10.281], [5.935, 1.77, 8.989], [5.156, 8.038, 11.341], [1.064, 2.174, 12.363], [7.583, 8.795, 5.804], [6.082, 9.27, 6.269], [5.691, 1.105, 10.42], [4.058, 9.256, 11.378], [9.124, 7.697, 9.344], [2.229, 6.995, 5.319], [10.475, 10.452, 10.878], [9.071, 9.065, 6.46], [2.196, 9.582, 5.034], [1.338, 0.735, 13.091], [1.453, 8.596, 7.358], [3.56, 4.339, 5.416], [7.691, 7.787, 10.166], [3.37, 10.364, 7.244], [10.459, 8.024, 10.247], [4.518, 7.212, 8.141], [3.714, 2.834, 6.103], [9.586, 0.052, 14.392], [10.005, 2.563, 12.59], [0.521, 10.025, 13.769], [7.879, 4.785, 11.671], [3.543, 0.908, 14.974], [0.691, 0.941, 9.792], [4.925, 2.315, 11.24], [3.457, 1.497, 5.173], [0.602, 9.699, 22.88], [4.106, 1.925, 23.088], [4.205, 6.24, 18.63], [0.746, 0.763, 16.225], [7.686, 3.586, 19.128], [7.605, 0.453, 24.469], [6.082, 3.249, 21.117], [7.601, 9.699, 22.882], [2.036, 0.355, 20.278], [7.754, 0.152, 16.395], [4.069, 8.615, 19.284], [5.853, 6.86, 24.9], [7.469, 4.716, 20.866], [4.104, 0.451, 24.468], [9.204, 2.021, 19.518], [7.801, 9.776, 20.795], [2.446, 7.337, 19.055], [2.353, 8.29, 23.365], [9.354, 3.043, 23.384], [9.352, 4.417, 24.854], [2.355, 1.603, 24.904], [9.287, 7.056, 19.086], [5.854, 8.29, 23.364], [0.551, 9.569, 20.777], [2.589, 2.236, 19.612], [5.838, 2.251, 19.319], [5.817, 7.396, 19.318], [3.542, 4.791, 17.232], [3.904, 9.866, 20.805], [7.603, 5.709, 24.479], [4.103, 5.71, 24.479], [2.815, 1.151, 17.76], [9.353, 6.859, 24.9], [5.852, 9.664, 24.832], [5.856, 8.984, 21.06], [2.351, 4.417, 24.853], [5.854, 3.042, 23.385], [1.686, 5.782, 19.98], [1.646, 3.844, 17.446], [9.603, 0.473, 20.833], [0.603, 5.709, 24.478], [4.056, 3.359, 18.668], [4.101, 4.45, 22.9], [0.604, 0.453, 24.468], [6.349, 2.765, 17.341], [0.478, 8.166, 19.251], [5.882, 10.012, 14.821], [0.602, 4.451, 22.898], [5.853, 4.418, 24.853], [7.604, 4.452, 22.898], [2.34, 8.481, 21.208], [0.604, 1.928, 23.089], [9.356, 9.662, 24.833], [2.352, 6.859, 24.898], [2.281, 3.259, 21.29], [4.104, 7.173, 23.083], [0.602, 7.173, 23.081], [9.354, 8.288, 23.365], [6.275, 8.15, 17.255], [9.244, 3.262, 21.244], [2.355, 3.042, 23.385], [9.354, 1.602, 24.906], [7.603, 7.172, 23.082], [7.605, 1.927, 23.09], [0.583, 2.838, 19.529], [8.254, 4.546, 16.074], [0.594, 4.408, 20.838], [5.856, 1.602, 24.907], [2.354, 9.664, 24.833], [9.356, 5.715, 20.506], [9.346, 8.455, 21.282], [4.099, 9.698, 22.88], [4.2, 10.033, 12.815], [3.235, 4.33, 15.331], [10.016, 5.694, 17.717], [8.243, 1.431, 12.775], [7.378, 1.035, 19.902], [5.996, 9.806, 16.727], [5.514, 5.154, 16.621], [9.76, 8.673, 16.645], [0.635, 6.769, 14.731], [1.968, 8.959, 17.218], [6.584, 5.736, 11.39], [2.121, 6.428, 17.194], [3.425, 7.325, 14.978], [9.563, 10.392, 16.569], [4.358, 1.236, 20.259], [9.542, 2.668, 17.417], [7.763, 8.408, 19.304], [2.536, 0.092, 16.387], [7.021, 4.476, 17.306], [10.686, 4.151, 15.098], [6.229, 6.232, 20.815], [0.4, 5.178, 12.923], [4.625, 4.087, 13.174], [8.831, 5.435, 12.737], [7.368, 5.989, 18.475], [10.457, 4.126, 16.831], [4.159, 9.617, 16.569], [1.61, 9.383, 14.837], [1.884, 7.567, 15.664]]}, "run_times": ["melt and quench of 2 cells with the learned potential PET-MAD, 64 runs (173 atoms): 2,274 to 6,916 s each on 4 vCPUs (AMD EPYC, Intel Xeon).", "r²SCAN relaxation in VASP, 128 runs (173 atoms): 1,358 to 14,206 s each on 16 vCPUs (AMD EPYC, Intel Xeon).", "HSE06 single point in VASP, 4 runs (173 atoms): 2,264 to 3,886 s each on 16 vCPUs (AMD EPYC, Intel Xeon)."]}